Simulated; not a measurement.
{"formula": "ZrTe3O8", "space_group": "Ia-3", "property": "spin–orbit splittings at the band edges", "method": {"name": "r²SCAN with spin–orbit coupling", "program": "dft", "known_error": "In our tests on 11 semiconductors with no atom heavier than tellurium, r²SCAN's split-off energies were typically 5% under the measured ones (in Carrier and Wei, arXiv:cond-mat/0403409), while its gaps are usually too narrow, and its spin splittings have had only one test against measurement (Sakano et al., arXiv:1205.3005)."}, "notes": ["The bands, and so the gap, were made self-consistent with spin–orbit coupling, with no atom moved.", "The crystal has an inversion, which with time reversal keeps every level twofold, so no band's spins are split.", "The remaining notes are on the crystal's structure and ground state.", "The gap in r²SCAN is typically 20 to 30% too narrow, by our tests.", "With spin–orbit coupling a gap in r²SCAN is usually too narrow, so it needn't be nearer the real one than the gap without."], "caution": "The crystal's structure or ground state is in some doubt; see the notes after the results.", "structure": {"cell": {"a": 11.391}, "sites": [["Zr", "8a", 0, 0, 0], ["Te", "24d", 0.203, 0, 0.25], ["O", "16c", 0.1667, 0.1667, 0.1667], ["O", "48e", 0.0637, 0.1394, 0.5996]], "relaxed_in": "r²SCAN", "starting_structure": "a measured one from the Crystallography Open Database"}, "values": {"r²SCAN_gap_without_the_coupling_eV": 4.27, "r²SCAN_gap_with_the_coupling_eV": 4.11, "valence_top_at": "Γ", "conduction_bottom_at": "Γ", "valence_spin_splitting_meV": 0, "valence_spin_splitting_coefficient_α_eV_Å": 0, "conduction_spin_splitting_meV": 0, "conduction_spin_splitting_coefficient_α_eV_Å": 0}, "ground_state": {"method": "r²SCAN", "program": "dft", "energy_above_hull_meV_per_atom": 0, "magnetic_order": "none"}, "notes_on_the_results": {"notes": ["Without the coupling, the conduction edge at Γ is a threefold level. With it, the second pair of levels there lies 151 meV higher than the first, and the third 151 meV higher. The closest fit to one threefold level has a split-off energy of 151 meV. That doesn't count as a value, since without the coupling another level lies 429 meV higher, and the coupling here may be strong enough to mingle the two.", "Without the coupling, the valence edge isn't a threefold level that lies clear of the other bands, so it gets no split-off energy.", "The remaining notes are on the crystal's structure and ground state.", "The ground state's band edges weren't searched for again with spin–orbit coupling, so its gap with that may be too wide."]}, "run_times": {"this_property": ["r²SCAN+SOC single point with band energies (48 atoms, 3×3×3 k-mesh, with a search for the band edges over many further k-points): 39 s on 16 vCPUs (AMD EPYC)."]}}